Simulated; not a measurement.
{"formula": "V3Mn2Co", "space_group": "P4/mmm", "property": "relaxed structure and formation energy", "method": {"name": "r²SCAN", "program": "dft", "known_error": "On magnetic metals in our tests, it missed measured formation enthalpies by 0.08 eV per atom and volumes by 2% on average. Its competing phases and elements may have used any of our builds. Put on one zero, their energies agreed within 0.13 meV per atom in nine of ten, but about one magnetic run in fifty ended in another state."}, "notes": ["A learned potential took the relaxation's first steps, and DFT finished it. No distortion of lower symmetry was looked for, except any that an order of spins or orbitals brings, so the crystal may be unstable against one.", "The hull is built from a list of measured and predicted phases of these elements, in the same method. Most of those were relaxed by a learned potential and then loosely by DFT, which in a few left the potential's cell as it was.", "In our tests the cohesive energies of 22 transition metals missed by 0.4 eV per atom on average, and a compound carries its elements' errors in proportion.", "The states at the Fermi level are averaged over about 0.1 eV.", "A label such as V1 counts that element's sites, in the structure's order.", "The formation energy is relative to bcc V, antiferromagnetic δ-Mn (lower in r²SCAN than its usual form) and ferromagnetic fcc Co (lower in r²SCAN than its usual form).", "Our list of phases has no other structure of this formula, so none was compared.", "r²SCAN puts the magnetic metals Cr, Fe and Co too low in energy beside many of their compounds, so one that has been made can seem unstable, most of all where that element is among its competing phases. In our tests, the formation energies of CoSb, Co₂P, Zr₂Co, HfCo₂, FeGe, FeSi and Cr₃Si lay about 0.1 to 0.2 eV per atom above measured ones, but those of Pt's alloys with Cr or Fe (CrPt₃, FePt, FePt₃ and Fe₃Pt) lay about as far below.", "r²SCAN can give a metal moments that are too large, or that the real one lacks, and can choose the wrong order.", "r²SCAN's large moments on V made several metals' volumes over 5% too large in our tests."], "structure": {"cell": {"a": 2.946, "c": 8.693}, "sites": [["V", "1a", 0, 0, 0], ["V", "2g", 0, 0, 0.3382], ["Mn", "2h", 0.5, 0.5, 0.1687], ["Co", "1d", 0.5, 0.5, 0.5]], "relaxed_in": "r²SCAN", "before_relaxation": {"source": "a calculated one from the Alexandria database", "space_group": "P4/mmm", "cell": {"a": 2.883, "c": 8.621}, "sites": [["V", "1a", 0, 0, 0], ["V", "2g", 0, 0, 0.3289], ["Mn", "2h", 0.5, 0.5, 0.1673], ["Co", "1d", 0.5, 0.5, 0.5]]}}, "values": {"formation_energy_eV_per_atom": -0.147, "energy_above_hull_meV_per_atom": 60, "cohesive_energy_eV_per_atom": 4.35, "band_gap_eV": 0.0, "states_at_fermi_level_per_eV_per_atom": 0.64, "unenhanced_sommerfeld_coefficient_mJ_per_K2_per_mol_of_atoms": 1.5, "density_g_per_cm3": 7.08, "volume_Å3_per_atom": 12.58, "magnetic_order": "ferrimagnetic", "kind_of_order_is_decided_in_this_method": true, "net_moment_μB_per_formula_unit": 1.62, "dimensions_of_bonding": 3, "is_polar": false, "nearest_neighbours_Å": {"V–Co": 2.51, "V–Mn": 2.55}, "neighbours": {"V1": "8 Mn at 2.55 Å and 6 V (2 at 2.94 and 4 at 2.95 Å)", "V2": "4 Co at 2.51 Å, 4 Mn at 2.55 Å and 6 V (1 at 2.81, 1 at 2.94 and 4 at 2.95 Å)", "Mn": "8 V at 2.55 Å, 1 Co at 2.88 Å and 5 Mn (1 at 2.93 and 4 at 2.95 Å)", "Co": "8 V at 2.51 Å, 2 Mn at 2.88 Å and 4 Co at 2.95 Å"}, "lowest_mixture_of_other_formulas": [{"formula": "VMn", "space_group": "Pm-3m", "share_of_atoms": 0.556, "formation_energy_eV_per_atom": -0.224, "structure_is_from": "the Materials Project"}, {"formula": "V3Co", "space_group": "Pm-3n", "share_of_atoms": 0.222, "formation_energy_eV_per_atom": -0.16, "structure_is_from": "the Materials Project"}, {"formula": "VMnCo2", "space_group": "Fm-3m", "share_of_atoms": 0.222, "formation_energy_eV_per_atom": -0.212, "structure_is_from": "our own calculations"}], "energy_above_that_mixture_meV_per_atom": 60}, "run_times": {"relaxation_and_ground_state": ["The learned potential PET-OMat, first guess at the structure, which DFT may not use (6 atoms): 11 s on 4 vCPUs (AMD EPYC).", "r²SCAN single point, 4 runs (6 atoms, spin-polarised): from 37 s (432 k-points, light settings) to 54 s (384 k-points, light settings) on 4 vCPUs (Intel Xeon), summing to 3.0 min.", "r²SCAN relaxation, 2 runs (6 atoms, 486 k-points): 16 s (6 steps) and 64 s (spin-polarised, 10 steps) on 4 vCPUs (Intel Xeon).", "r²SCAN relaxation, 6 runs (spin-polarised): from 12 s (6 atoms, 1,152 k-points, 5 steps) to 45 s (12 atoms, 576 k-points, 4 steps) on 16 vCPUs (Intel Xeon), summing to 2.9 min.", "r²SCAN single point, 42 runs: from 6 s (6 atoms, 432 k-points, light settings) to 42 s (12 atoms, 216 k-points, spin-polarised, light settings) on 4 vCPUs (Intel Xeon), summing to 17 min.", "r²SCAN single point, 8 runs (12 atoms, spin-polarised): from 8 s (200 k-points, light settings) to 28 s (576 k-points) on 16 vCPUs (Intel Xeon), summing to 2.2 min.", "r²SCAN single point with band energies (6 atoms, 1,152 k-points, bands at 256 k-points, spin-polarised): 20 s on 16 vCPUs (Intel Xeon).", "Together these used 2.9 vCPU-hours."]}}